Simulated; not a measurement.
{"formula": "CaTiSiO5", "space_group": "C2/c", "property": "large polarons", "method": {"name": "r²SCAN, by Fröhlich's model and Feynman's solution of it, from the band masses, the Born charges and the vibrations at Γ", "program": "dft", "known_error": "In our tests on six simple semiconductors and halides, the electrons' coupling lay within 20% of the value that follows from measurements in five (listed by Devreese, arXiv:cond-mat/0004497) and was half of it in CuCl (whose measured phonon we took from memory), and holes, edges of d or f bands and compounds of Pb, Bi or Po weren't tested."}, "notes": ["Masses are in electron masses, at the polar phonons' energy from each band edge, and α is the Fröhlich coupling. The model leaves out short-range forces, which can trap a carrier whatever its α.", "Here k is in the reciprocal vectors of the cell that is given.", "The remaining notes are on the crystal's structure and ground state.", "A measured crystal that otherwise matches it is reported with a distortion to a lower symmetry, which the calculated one lacks.", "In a wide-gap oxide of Ti, V, Nb, Ta, Mo or W, the gap in r²SCAN is typically 0 to 15% below the measured edge of absorption, by our tests."], "structure": {"cell": {"a": 6.574, "b": 8.698, "c": 7.038, "beta": 113.81}, "sites": [["Ca", "4e", 0, 0.3296, 0.25], ["Ti", "4a", 0, 0, 0], ["Si", "4e", 0, 0.681, 0.25], ["O", "4e", 0, 0.0702, 0.25], ["O", "8f", 0.1013, 0.2125, 0.6169], ["O", "8f", 0.1853, 0.4352, 0.9102]], "relaxed_in": "r²SCAN", "starting_structure": "a measured one from the Crystallography Open Database"}, "values": {"electron_frohlich_coupling": 4.76, "electron_polaron_binding_meV": 382, "electron_polaron_mass_m_e": null, "hole_frohlich_coupling": 5.6, "hole_polaron_binding_meV": null, "hole_polaron_mass_m_e": null, "mean_longitudinal_polar_phonon_meV": 76}, "ground_state": {"method": "r²SCAN", "program": "dft", "energy_above_hull_meV_per_atom": 0, "magnetic_order": "none"}, "notes_on_the_results": {"notes": ["ε∞ is 4.11 and ε₀ is 74.4, and 1/ε∞ − 1/ε₀, as a mean over directions, is 0.220. The longitudinal polar modes that screen most lie between 32 and 125 meV. One mean stands for them only roughly.", "Electrons, at Γ: the conductivity mass is 2.0, and α uses ⟨√m⟩² = 2.4. Summed over the polar modes, α is 4.76, and with a mean phonon of 75 meV the length √(ħ/2mω) is 4.6 Å. The polaron is bound by 382 meV, and its mass is 11. With the band's anisotropy, the coupling adds to the polaron's mass, to first order, as α = 6.89 would in a round band. By direction and band, the masses run from about 0.74 to 8.5 or more, so one mass stands for them only roughly. The polaron's mass counts as no value, since at so strong a coupling it rises steeply with any error in α, and the carrier may trap itself.", "Holes, at a point near k = (0.38, 0, −0.23): the conductivity mass is 3.6, and α uses ⟨√m⟩² = 3.3. Summed over the polar modes, α is 5.60, and with a mean phonon of 76 meV the length √(ħ/2mω) is 3.9 Å. The polaron is bound by 467 meV, and its mass is 24. With the band's anisotropy, the coupling adds to the polaron's mass, to first order, as α = 6.57 would in a round band. By direction and band, the masses run from about 1.5 to 7.5 or more, so one mass stands for them only roughly. The polaron's binding and mass count as no value, since so strongly coupled a carrier may well trap itself and hop, which a large polaron's model doesn't describe. Many carriers would lie further from the edge than the band was followed, so the conductivity mass and the polaron's mass are rough. Another valley at a point near k = (0, 0.32, 0), 0.08 eV further from the gap, is left out.", "Each band within 0.12 eV of an edge is calculated out to 0.4 Å⁻¹ from it, and interpolated smoothly between the calculated directions. The conductivity mass is from the carriers' mean squared speed in those bands, by Boltzmann's weights. Their kT is set to two fifths of the phonons' energy, so that a parabolic band's current would be carried at that energy.", "For the coupling and the range of masses, a band is taken as a parabola in each direction, which understates α and the polaron's mass where it flattens further out. Where it doesn't reach the phonons' energy, the parabola is fitted where it comes nearest to that, and is rough. In the coupling, a split-off band counts by its Boltzmann factor at 300 K, or is left out if it's over 0.04 eV away and flat in some direction. A polaron's mass is the conductivity mass times the factor that Feynman's whole solution gives for the ellipsoid that best fits its band.", "The remaining notes are on the crystal's structure and ground state.", "The crystal's relaxation began in space group P2_1/c with 32 atoms in the primitive cell, and ended within 0.03 Å of the higher symmetry of space group C2/c."]}, "run_times": {"this_property": ["r²SCAN DFPT Γ-point phonons, permittivity and Born charges with their ground state (16 atoms, 48 k-points, further k-points of its own for the field's response): 26 s on 16 vCPUs (AMD EPYC).", "r²SCAN DFPT Γ-point phonons with their ground state (16 atoms, 245 k-points): 63 s on 16 vCPUs (AMD EPYC).", "r²SCAN single point with band energies, 2 runs (16 atoms, 48 k-points): 10 s (bands at 105 k-points) and 16 s (bands at 197 k-points) on 16 vCPUs (AMD EPYC).", "r²SCAN single point with band energies, 7 runs (16 atoms, 48 k-points): from 7 s (bands at 1 k-point) to 12 s (bands at 15 k-points) on 4 vCPUs (AMD EPYC), summing to 61 s.", "r²SCAN single point with band energies, 3 runs (16 atoms, 48 k-points, bands at 15 k-points): 17 to 36 s each on 4 vCPUs (Intel Xeon), summing to 73 s.", "Together these used 40 vCPU-minutes."]}}